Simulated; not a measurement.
{"formula": "Rb3Ce2HgS6", "space_group": "C2/m", "property": "magnetic ground state among collinear orders", "method": {"name": "r²SCAN+rVV10", "program": "dft", "known_error": "On compounds of Ce, Yb and the actinides in our tests, it told rightly whether a magnet has a net moment or is an antiferromagnet in 29 of 41, and gave moments to 30 of 43 that have no magnetic order. Its competing phases and elements may have used any of our builds. Put on one zero, their energies agreed within 0.13 meV per atom in nine of ten, but about one magnetic run in fifty ended in another state."}, "notes": ["The moments are spins alone, and a site's is that within a sphere whose radius is about 0.4 of its atom's shortest bond.", "The values with spin–orbit coupling rest on a further run, with no atom moved and the spins started along c. All the others leave it out.", "r²SCAN leaves the 4f electron of trivalent Ce at the Fermi level, which can make an insulator a metal. A partly filled 4f shell has several states in r²SCAN, and a calculation can end in one that is up to 0.1 eV per atom above the lowest.", "r²SCAN+rVV10 can give a metal moments that are too large, or that the real one lacks, and can choose the wrong order.", "The moment on Ce is the spin alone, without the orbital moment, which opposes the spin and is usually larger."], "caution": "Some of these results are doubtful; see the notes after them.", "values": {"magnetic_order": "antiferromagnetic", "kind_of_order_is_decided_in_this_method": false, "net_moment_μB_per_formula_unit": 0.0, "site_moments_μB": {"Ce": [0.56, -0.56]}, "with_spin_orbit": {"sizes_of_spin_moments_μB": {"Ce": 0.54}}, "without_it_on_the_same_k_points": {"sizes_of_spin_moments_μB": {"Ce": 0.56}}, "list_of_orders": [{"order": "the ground state's order (spins opposed in half of the Ce–Ce pairs at 4.05 Å, none at 4.42 Å and none at 7.85 Å)", "energy_meV_per_magnetic_atom": -62}, {"order": "spins opposed in half of the Ce–Ce pairs at 4.05 Å, none at 4.42 Å and all at 7.85 Å", "energy_meV_per_magnetic_atom": -62}, {"order": "spins opposed in half of the Ce–Ce pairs at 4.05 Å, all at 4.42 Å and none at 7.85 Å", "energy_meV_per_magnetic_atom": -61}, {"order": "spins opposed in half of the Ce–Ce pairs at 4.05 Å, all at 4.42 Å and all at 7.85 Å", "energy_meV_per_magnetic_atom": -61}, {"order": "spins opposed in all of the Ce–Ce pairs at 4.05 Å, none at 4.42 Å and all at 7.85 Å", "energy_meV_per_magnetic_atom": -60}, {"order": "parallel spins", "energy_meV_per_magnetic_atom": 0}]}, "structure": {"cell": {"a": 7.008, "b": 12.893, "c": 7.85, "beta": 105.81}, "sites": [["Rb", "2a", 0, 0, 0], ["Rb", "4g", 0, 0.3467, 0], ["Ce", "4h", 0, 0.1716, 0.5], ["Hg", "2d", 0, 0.5, 0.5], ["S", "4i", 0.2492, 0, 0.6726], ["S", "8j", 0.2504, 0.1839, 0.289]], "relaxed_in": "r²SCAN+rVV10", "starting_structure": "a calculated one from the Alexandria database"}, "ground_state": {"method": "r²SCAN+rVV10", "program": "dft", "energy_above_hull_meV_per_atom": 45}, "notes_on_the_results": {"notes": ["By their coarse meshes of k-points, the list's energies can be several meV off.", "The magnetic order is undecided, since the states that were compared may fill their orbitals differently. The values are for the one that ends lowest. Spins are opposed in half of the Ce–Ce pairs at 4.05 Å and in none at 4.42 Å. The spins form (110) layers 2.0 to 3.9 Å apart, two up and two down.", "This is the lowest state found from 13 collinear starts. The list's distances and energies, per Ce, are from rougher runs with fewer k-points, on the structure relaxed from parallel spins. With the full k-points, and relaxed only where that promised a gain, this state lies 62 meV per Ce below parallel spins. Relaxing this order promised next to no gain, so its structure is the one to which the parallel start relaxed. The list leaves out further states, from −60 up.", "In our runs on such 4f spins, the parallel order and the best opposed one mostly lie within a few meV, so a difference this large probably comes from another filling of the 4f orbitals. So the order is in doubt.", "The ground state's Fermi level lies less than 0.1 eV above a gap of about 1.1 eV, with 2 electrons between them for every 24 atoms, and less than 0.1 eV below a gap of about 0.6 eV, with 2 holes between them for every 24 atoms."]}}